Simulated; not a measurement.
{"formula": "Rb2CeZn3F12", "space_group": "R-3m", "property": "spin–orbit splittings at the band edges", "method": {"name": "r²SCAN with spin–orbit coupling", "program": "dft", "known_error": "In our tests on 11 semiconductors with no atom heavier than tellurium, r²SCAN's split-off energies were typically 5% under the measured ones (in Carrier and Wei, arXiv:cond-mat/0403409), while its gaps are usually too narrow, and its spin splittings have had only one test against measurement (Sakano et al., arXiv:1205.3005)."}, "notes": ["The bands, and so the gap, were made self-consistent with spin–orbit coupling, with no atom moved.", "The crystal has an inversion, which with time reversal keeps every level twofold, so no band's spins are split."], "values": {"r²SCAN_gap_without_the_coupling_eV": 0.53, "r²SCAN_gap_with_the_coupling_eV": 0.41, "valence_top_at": "Γ", "conduction_bottom_at": "Γ", "valence_spin_splitting_meV": 0, "valence_spin_splitting_coefficient_α_eV_Å": 0, "conduction_spin_splitting_meV": 0, "conduction_spin_splitting_coefficient_α_eV_Å": 0}, "structure": {"cell": {"a": 7.465, "c": 17.111}, "sites": [["Rb", "6c", 0, 0, 0.3942], ["Ce", "3a", 0, 0, 0], ["Zn", "9d", 0.5, 0, 0.5], ["F", "18h", 0.127, 0.873, 0.1499], ["F", "18h", 0.1632, 0.8368, 0.9551]], "relaxed_in": "r²SCAN", "starting_structure": "a calculated one from the Alexandria database"}, "ground_state": {"method": "r²SCAN", "program": "dft", "energy_above_hull_meV_per_atom": 69, "magnetic_order": "none"}, "notes_on_the_results": {"notes": ["Without the coupling, neither edge is a threefold level that lies clear of the other bands, so no split-off energy is given.", "The remaining notes are on the crystal's structure and ground state.", "At its size, the gap in r²SCAN is typically 20 to 40% too narrow, by our tests, and can be under half the real one."]}, "run_times": {"this_property": ["r²SCAN+SOC single point with band energies (18 atoms, 4×4×4 k-mesh, with a search for the band edges over many further k-points): 22 s on 16 vCPUs (Intel Xeon)."]}}